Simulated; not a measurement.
{"formula": "Ca6N3IBr2", "space_group": "P-3m1", "property": "band gap", "method": {"name": "HSE06, without phonons or spin–orbit coupling, but for the values that name the coupling", "program": "dft", "known_error": "In our tests on 150 semiconductors to which it gave 1 to 4 eV, HSE06 missed the measured gap by 0.3 eV on average, and was up to about 1 eV too narrow in ionic ones."}, "notes": ["The change that spin–orbit coupling makes to the gap is from HSE06 made self-consistent with it.", "In our tests on 16 gaps under 4 eV, HSE06 with the coupling was 0.2 eV narrower than measured on average, and it can be 1 eV narrower in an ionic crystal."], "structure": {"cell": {"a": 3.738, "c": 20.975}, "sites": [["Ca", "2c", 0, 0, 0.268], ["Ca", "2d", "1/3", "2/3", 0.0575], ["Ca", "2d", "1/3", "2/3", 0.6171], ["N", "1a", 0, 0, 0], ["N", "2d", "1/3", "2/3", 0.3253], ["I", "1b", 0, 0, 0.5], ["Br", "2d", "1/3", "2/3", 0.8373]], "relaxed_in": "r²SCAN", "starting_structure": "a calculated one, made by putting other elements into a structure from the Materials Project or the Crystallography Open Database and relaxing it with the learned potential PET-OMat"}, "values": {"band_gap_eV": 3.4, "gap_type": "indirect", "valence_top_at": "Γ", "conduction_bottom_at": "M", "least_direct_gap_eV": 3.55, "least_direct_gap_at": "M", "band_gap_with_spin_orbit_eV": 3.15, "least_direct_gap_with_spin_orbit_eV": 3.31}, "ground_state": {"method": "r²SCAN", "program": "dft", "energy_above_hull_meV_per_atom": 4, "band_gap_eV": 2.74, "band_gap_with_spin_orbit_eV": 2.57, "magnetic_order": "none"}, "run_times": {"this_property": ["HSE06 single point with band energies (12 atoms, 36 k-points, bands at 5 k-points): 14 s on 16 vCPUs (AMD EPYC).", "HSE06 single point with band energies (12 atoms, 25 k-points, bands at 1 k-point): 15 s on 16 vCPUs (AMD EPYC).", "HSE06+SOC single point with band energies (12 atoms, 25 k-points, bands at 1 k-point): 1.7 min on 16 vCPUs (Intel Xeon).", "Together these used 35 vCPU-minutes."]}}